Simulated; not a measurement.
{"formula": "TmSI", "space_group": "Pmmn", "property": "relaxed structure and formation energy", "method": {"name": "r²SCAN+rVV10", "program": "our DFT code", "known_error": "On layered crystals in our tests, it missed measured formation enthalpies by 0.08 eV per atom and volumes by 1.9% on average. Its competing phases and elements may have used any of our builds. Put on one zero, their energies agreed within 0.13 meV per atom in nine of ten, but about one magnetic run in fifty ended in another state."}, "notes": ["A learned potential took the relaxation's first steps, and DFT finished it. No distortion of lower symmetry was looked for, except any that an order of spins or orbitals brings, so the crystal may be unstable against one.", "The values with spin–orbit coupling rest on a further run, with no atom moved. All the others leave it out. In our tests on six compounds, our DFT code and VASP differed by 0.01 eV per atom on average in the coupling's effect on the formation energy.", "The hull is built from a list of measured and predicted phases of these elements, in the same method. Most of those were relaxed by a learned potential and then loosely by DFT, which in a few left the potential's cell as it was.", "Tm is calculated as trivalent, with its 4f electrons held in the core, so their moment and levels are left out. Its PAW file is pslibrary's, regenerated with an added f projector that was set by agreement with VASP.", "Holding 4f in the core leaves false steps in formation energy from one lanthanide to the next. The energy above the hull mostly cancels these steps. A frozen 4f shell overstates the lanthanides' contraction. In our r²SCAN tests against measured cells, insulators' volumes were typically 2% too large with Pr or Nd and 1 to 2% too small with Dy to Tm, against 0.5% too large with Y, La or Lu. Tm's empty 4f level may really lie below the conduction band, and narrow the gap.", "The gap in r²SCAN+rVV10 is usually too narrow, unless a real 4f level lies inside it.", "With spin–orbit coupling a gap in r²SCAN+rVV10 is usually too narrow, so it needn't be nearer the real one than the gap without.", "Its values with spin–orbit coupling are our DFT code's without it, plus the changes that VASP finds in r²SCAN, since our DFT code can't add it with our PAW files that hold 4f electrons in the core."], "caution": "Some of these results are doubtful; see the notes after them.", "structure": {"origin_choice": 2, "cell": {"a": 4.086, "b": 5.262, "c": 9.104}, "sites": [["Tm", "2a", 0.25, 0.25, 0.1192], ["S", "2b", 0.25, 0.75, 0.0734], ["I", "2b", 0.25, 0.75, 0.6419]], "relaxed_in": "r²SCAN+rVV10", "before_relaxation": {"source": "a calculated one from the Alexandria database", "space_group": "Pmmn", "origin_choice": 2, "cell": {"a": 4.117, "b": 5.296, "c": 10.282}, "sites": [["Tm", "2a", 0.25, 0.25, 0.1081], ["S", "2b", 0.25, 0.75, 0.0625], ["I", "2b", 0.25, 0.75, 0.6774]]}}, "values": {"formation_energy_eV_per_atom": -2.074, "energy_above_hull_meV_per_atom": 0, "band_gap_eV": 2.92, "gap_is_direct": true, "least_direct_gap_eV": 2.92, "density_g_per_cm3": 5.56, "volume_Å3_per_atom": 32.63, "magnetic_order_without_4f_moments": "none", "formation_energy_with_spin_orbit_eV_per_atom": -2.058, "band_gap_with_spin_orbit_eV": 2.73, "least_direct_gap_with_spin_orbit_eV": 2.73, "dimensions_of_bonding": 2, "is_polar": false, "nearest_neighbours_Å": {"Tm–S": 2.66, "Tm–I": 2.98}, "neighbours": {"Tm": "4 S (2 at 2.66 and 2 at 2.69 Å) and 2 I at 2.98 Å [TmS₄I₂ octahedron, angles 84 to 99°]", "S": "4 Tm (2 at 2.66 and 2 at 2.69 Å)", "I": "2 Tm at 2.98 Å (86° apart)"}, "shortest_distances_of_other_pairs_Å": {"Tm–Tm": 3.98}, "lowest_mixture_of_other_formulas": [{"formula": "Tm2S3", "space_group": "Ia-3", "share_of_atoms": 0.556, "formation_energy_eV_per_atom": -2.415, "structure_is_from": "the Materials Project"}, {"formula": "TmI3", "space_group": "R-3", "share_of_atoms": 0.444, "formation_energy_eV_per_atom": -1.597, "structure_is_by_analogy": true}], "energy_above_that_mixture_meV_per_atom": -22}, "notes_on_the_results": {"notes": ["Through its 4 S and 2 I, Tm shares edges with 6 Tm, and corners with 2 Tm (Tm–S–Tm 162°).", "The strongest bonds, judged by their lengths, form layers, and the shortest contact between those is I–I at 4.22 Å.", "The formation energy is relative to hcp Tm (taken without spin, though weak 5d moments would lower that metal by about 25 meV per atom in r²SCAN with 4f frozen), orthorhombic S₈ and solid I₂.", "Learned potentials relaxed some other structures of this formula and put them higher, and DFT didn't calculate them, so one may still be lower.", "No moments survive from a start with parallel spins.", "The band gap is direct, at Γ.", "In VASP's r²SCAN, the gap with spin–orbit coupling is 2.76 eV, against 2.96 eV without it. Its band edges weren't searched for again with spin–orbit coupling, so its gap with that may be too wide."]}, "run_times": {"relaxation_and_ground_state": ["The learned potential PET-OMat, first guess at the structure, which DFT may not use (6 atoms): 7 s on 4 vCPUs (AMD EPYC).", "Our DFT code, r²SCAN+rVV10 single point (6 atoms, 48 k-points, spin-polarised): 14 s on 4 vCPUs (Intel Xeon).", "Our DFT code, r²SCAN+rVV10 relaxation, 2 runs (6 atoms, 48 k-points): 13 s (2 steps) and 22 s (8 steps) on 4 vCPUs (Intel Xeon).", "Our DFT code, r²SCAN+rVV10 relaxation (6 atoms, 210 k-points, 2 steps): 8 s on 16 vCPUs (Intel Xeon).", "Our DFT code, r²SCAN+rVV10 single point with band energies, 2 runs (6 atoms, 48 k-points): 10 s (bands at 26 k-points) and 16 s (bands at 80 k-points) on 4 vCPUs (Intel Xeon)."]}}